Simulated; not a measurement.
{"formula": "RbLiTlBi", "space_group": "R3m", "property": "Bader charges", "method": {"name": "r²SCAN+rVV10, with Bader's analysis of the density", "program": "our DFT code", "known_error": "In our tests on over 100 crystals, our DFT code's and VASP's mean charges of an element differed by 0.01 e in the median, and by about 0.3 e at most, in perchlorates, where our DFT code's match a calculation with all the electrons."}, "notes": ["A Bader charge is not an oxidation state: in a salt it's usually smaller, and in an alloy it also counts how the atoms share the space.", "Our own script averages the atoms' charges, and gives any maximum of the density on a bond between two like atoms of a non-metal or metalloid to those atoms.", "The values leave out spin–orbit coupling.", "The remaining notes are on the crystal's structure and ground state.", "Without spin–orbit coupling, the gap in r²SCAN+rVV10 of a compound of Pb, Bi or Po can be far wider than the real one, as it is in PbTe and Bi₂Te₃.", "With spin–orbit coupling a gap in r²SCAN+rVV10 is usually too narrow, so it needn't be nearer the real one than the gap without."], "structure": {"cell": {"a": 4.859, "c": 20.255}, "sites": [["Rb", "3a", 0, 0, 0], ["Li", "3a", 0, 0, 0.1968], ["Tl", "3a", 0, 0, 0.7859], ["Bi", "3a", 0, 0, 0.5369]], "relaxed_in": "r²SCAN+rVV10", "starting_structure": "a calculated one from the Alexandria database"}, "values": {"mean_charges_e": {"Rb": 0.73, "Li": 0.86, "Tl": -0.2, "Bi": -1.39}, "mean_basin_volumes_Å3": {"Rb": 32.7, "Li": 4.4, "Tl": 42.5, "Bi": 57.8}}, "ground_state": {"method": "r²SCAN+rVV10", "program": "our DFT code", "energy_above_hull_meV_per_atom": 27, "magnetic_order": "none"}, "notes_on_the_results": {"notes": ["The remaining notes are on the crystal's structure and ground state.", "Spin–orbit coupling takes the ground state's density of states at the Fermi level from 0.00 to 0.03 per eV per atom."]}, "run_times": {"this_property": ["Our DFT code, r²SCAN+rVV10 single point with Bader charges (4 atoms, 320 k-points): 12 s on 4 vCPUs (Intel Xeon)."]}}